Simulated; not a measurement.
{"material": "AuSn with Pb on 5 of 10 Sn sites", "family": "alloyed compounds of solder joints and wire bonds", "design": {"compound": "AuSn", "pad_additive": "none", "pad_percent": 10, "solder_additive": "Pb", "solder_percent": 50}, "formula": "Au2SnPb", "started_from": "a measured structure of the plain compound (Zeitschrift für Physikalische Chemie, Abteilung B: Chemie der Elementarprozesse, Aufbau der Materie 14, 91, 1931; Crystallography Open Database 1510301)", "space_group_of_that_start": "P6_3/mmc", "method": "r²SCAN, at 0 K, with the cell and atoms relaxed and without spin–orbit coupling", "check_against_measurements": {"summary": "For plain compounds the change of volume passed its check against diffraction, where differences between two missed by 1.6 percentage points (root mean square, 106 crystals), or 2.1 for those of Fe and Co (19). So did an additive's effect on it in alloys without Fe or Co, missing by 0.8 in 10 series. The heat was compared with calorimetry on 52 crystals, and on 11 additions, whose effects it missed by 3.7 kJ for each mole of atoms, against a bar of 2.5, and the energy above rivals is unchecked.", "properties": {"change of volume": {"bar": "missed, with an error in an additive's effect of 1.01 percentage points in alloys with Fe or Co, the only ones that missed, against a bar of 1 and 1.7 for predicting no change", "least_change_taken_as_resolved": "2.2 percentage points"}, "heat of reaction": {"bar": "missed, with an error in a change of 11 kJ for each mole of atoms, against a bar of 8 and 27 for predicting no change", "least_change_taken_as_resolved": "11.1 kJ/mol of atoms"}}}, "warnings": "The compound is in the lowest of the ordered structures that were tried, which isn't always the one that is known, and it may form only when hot or under pressure. Most measured compounds of Cu, Ni, Fe and Co give out more heat than is calculated, so a positive heat needn't mean that one doesn't form. The rivals are the elements and a list of binary compounds, calculated in the same way, with no solid solutions or ternary compounds. Phonons aren't tested.", "volume_change_on_forming_from_the_solid_elements_percent": 3.21, "heat_of_formation_kJ_per_mole_of_atoms": -14.49, "energy_above_its_rivals_kJ_per_mole_of_atoms": -1.73, "rivals_lowest_mixture_by_shares_of_the_atoms": {"Au2Pb": 0.25, "AuPb2": 0.25, "AuSn": 0.5}, "largest_move_of_an_atom_on_relaxing_angstrom": 0.22, "largest_strain_of_the_cells_shape_percent": 0.6, "passes_the_test_of_stability": true, "test_of_stability": "On relaxing, no atom moves by over 0.6 Å and the cell's shape strains by at most 12%. The crystal also lies at most 5 kJ for each mole of atoms above its rivals, or, if the compound without additives already lies above its own rivals, at most 5 kJ more than that.", "volume_cubic_angstrom_per_atom": 24.204, "density_g_per_cm3": 12.347, "structure_before_relaxing": {"cell_angstrom": [[7.1998, 0.0, 0.0], [-0.0, 7.6863, 0.0], [-0.3617, -3.8432, 8.7363]], "symbols": ["Au", "Au", "Pb", "Pb", "Au", "Au", "Sn", "Pb", "Au", "Au", "Sn", "Sn", "Au", "Au", "Pb", "Sn", "Au", "Au", "Sn", "Pb"], "fractional_positions": [[0.8, 0.4, 0.8], [0.5, 0.5, -0.0], [0.45, 0.18333, 0.7], [0.15, 0.61667, 0.9], [0.6, 0.8, 0.6], [0.3, 0.9, 0.8], [0.25, 0.58333, 0.5], [0.95, 0.01667, 0.7], [0.0, 0.0, 0.0], [0.7, 0.1, 0.2], [0.65, 0.78333, 0.9], [0.35, 0.21667, 0.1], [0.4, 0.2, 0.4], [0.1, 0.3, 0.6], [0.05, 0.98333, 0.3], [0.75, 0.41667, 0.5], [0.2, 0.6, 0.2], [0.9, 0.7, 0.4], [0.85, 0.38333, 0.1], [0.55, 0.81667, 0.3]]}, "structure_after_relaxing": {"cell_angstrom": [[7.1748, -0.0038, 0.0302], [-0.0041, 7.7184, 0.0009], [-0.3227, -3.8579, 8.7395]], "symbols": ["Au", "Au", "Pb", "Pb", "Au", "Au", "Sn", "Pb", "Au", "Au", "Sn", "Sn", "Au", "Au", "Pb", "Sn", "Au", "Au", "Sn", "Pb"], "fractional_positions": [[0.79645, 0.40895, 0.79833], [0.50868, 0.49795, 0.00761], [0.44638, 0.18055, 0.69228], [0.15432, 0.61711, 0.90794], [0.60355, 0.7788, 0.60587], [0.30862, 0.89966, 0.80645], [0.24663, 0.59603, 0.50913], [0.95021, 0.01551, 0.69226], [-0.00146, 0.00837, -0.00128], [0.69649, 0.11405, 0.19505], [0.65404, 0.78689, 0.90935], [0.34928, 0.21179, 0.09149], [0.39394, 0.22321, 0.39208], [0.09525, 0.31418, 0.59411], [0.0488, 0.97495, 0.29889], [0.74617, 0.40728, 0.49905], [0.20453, 0.58189, 0.20708], [0.89386, 0.67249, 0.39462], [0.85507, 0.38278, 0.09164], [0.5492, 0.82756, 0.30804]]}, "additives_sites": "One ordered arrangement, the lowest that the learned potential PET-MAD found on relaxing candidates. It also gave the starting volume.", "unused_percentage": "Where the design's additive is \"none\", nothing is added, and the percentage beside it has no effect.", "run_times": ["search of arrangements with the learned potential PET-MAD (20 atoms): 128 s on 16 vCPUs (AMD EPYC).", "r²SCAN relaxation of the cell, 2 runs (20 atoms): 627 to 2,456 s each on 16 vCPUs (Intel Xeon).", "r²SCAN bands in the DFT code (20 atoms): 236 s on 16 vCPUs (Intel Xeon)."]}